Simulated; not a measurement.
{"formula": "Ag5Au3S4", "space_group": "P1", "property": "spin–orbit splittings at the band edges", "method": {"name": "r²SCAN with spin–orbit coupling", "program": "dft", "known_error": "In our tests on 11 semiconductors with no atom heavier than tellurium, r²SCAN's split-off energies were typically 5% under the measured ones (in Carrier and Wei, arXiv:cond-mat/0403409), while its gaps are usually too narrow, and its spin splittings have had only one test against measurement (Sakano et al., arXiv:1205.3005)."}, "notes": ["The bands, and so the gap, were made self-consistent with spin–orbit coupling, with no atom moved.", "Coordinates of k are in the reciprocal axes of the conventional cell.", "The remaining notes are on the crystal's structure and ground state.", "r²SCAN puts Cu's and Ag's filled d levels too high, so such a compound's gap is typically 0.6 to 1.1 eV too narrow, and can close."], "caution": "Some of these results are doubtful; see the notes after them.", "structure": {"cell": {"a": 4.853, "b": 5.395, "c": 10.101, "alpha": 93.04, "beta": 107.06, "gamma": 93.33}, "sites": [["Ag", "1a", 0, 0, 0], ["Ag", "1a", 0.1935, 0.257, 0.6865], ["Ag", "1a", 0.4726, 0.3396, 0.3743], ["Ag", "1a", 0.6096, -0.0032, 0.1691], ["Ag", "1a", 0.731, 0.4851, 0.0319], ["Au", "1a", 0.163, 0.7879, 0.2746], ["Au", "1a", 0.5572, 0.7282, 0.7748], ["Au", "1a", 0.8606, 0.765, 0.5306], ["S", "1a", 0.2845, 0.4856, 0.1308], ["S", "1a", 0.4328, 0.046, 0.9049], ["S", "1a", 0.7073, 0.4352, 0.639], ["S", "1a", 0.989, 0.0786, 0.4055]], "relaxed_in": "r²SCAN", "starting_structure": "a calculated one from the Alexandria database"}, "values": {"r²SCAN_gap_without_the_coupling_eV": 0.84, "r²SCAN_gap_with_the_coupling_eV": 0.81, "valence_top_at": "near k = (−0.48, 0.01, 0.44)", "conduction_bottom_at": "near k = (0.03, 0.1, −0.1)", "valence_spin_splitting_meV": 5, "valence_spin_splitting_coefficient_α_eV_Å": 0.09, "conduction_spin_splitting_meV": 14}, "ground_state": {"method": "r²SCAN", "program": "dft", "energy_above_hull_meV_per_atom": 28, "magnetic_order": "none"}, "notes_on_the_results": {"notes": ["r²SCAN's gap with the coupling, 0.81 eV, is well under HSE06's with spin–orbit coupling, 1.35, which can make the spin splittings many times too large.", "Without the coupling, neither edge is a threefold level that lies clear of the other bands, so no split-off energy is given.", "Spins at the valence edge: the band's two branches lie 4.6 meV apart. The edge lies 0.038 Å⁻¹ from the zone-boundary point k = (0.5, 0, −0.5), where time reversal makes them meet, and under 1 meV higher than the band there. Near that point they part by 2αk, with a linear coefficient α of 0.09 eV Å roughly along [3 1 0], under 0.05 roughly along [0 1 1], and next to nothing at right angles to both. The spins mix Rashba's pattern with Dresselhaus's. Their component along any one axis makes up at most 84% of their squared length, with each direction of k weighted by its splitting squared. Rashba's pattern makes up 31% of the spins' squared length, with the same weights.", "Spins at the conduction edge: the band's two branches lie 14 meV apart. The edge lies 0.135 Å⁻¹ from Γ, where time reversal makes them meet, and 64 meV lower than the band there. That is more than the splitting, so the edge has been moved by something else, and no linear coefficient describes it. Close to Γ the band's branches part by 2αk, with α of 0.56 eV Å roughly along [1 −2 −2], 0.08 roughly along [3 2 0], and next to nothing at right angles to both, which doesn't count as the edge's.", "The remaining notes are on the crystal's structure and ground state.", "The crystal's relaxation moved far from the starting structure."]}, "run_times": {"this_property": ["r²SCAN+SOC single point with band energies (12 atoms, 72 k-points, with a search for the band edges over many further k-points): 75 s on 16 vCPUs (AMD EPYC)."]}}